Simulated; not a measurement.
{"formula": "Cs2PbO2", "space_group": "P-1", "property": "relaxed structure and formation energy", "method": {"name": "r²SCAN+rVV10", "program": "dft", "known_error": "On compounds with a large volume per atom in our tests, it missed measured formation enthalpies by 0.06 eV per atom and volumes by 1.7% on average. Its competing phases and elements may have used any of our builds. Put on one zero, their energies agreed within 0.13 meV per atom in nine of ten, but about one magnetic run in fifty ended in another state."}, "notes": ["A learned potential took the relaxation's first steps, and DFT finished it. No distortion of lower symmetry was looked for, except any that an order of spins or orbitals brings, so the crystal may be unstable against one.", "The values with spin–orbit coupling rest on a further run, with no atom moved. All the others leave it out. In our tests on four compounds of Pb, formation energies lay 0.12 eV per atom below measured enthalpies on average without the coupling, and 0.03 below with it.", "The hull is built from a list of measured and predicted phases of these elements, in the same method. Most of those were relaxed by a learned potential and then loosely by DFT, which in a few left the potential's cell as it was.", "Without spin–orbit coupling, which lowers free atoms of Tl, Pb, Bi and Po, the cohesive energy is too high.", "A label such as Cs1 counts that element's sites, in the structure's order.", "The formation energy is relative to bcc Cs, fcc Pb and O₂ molecules.", "Our list of phases has no other structure of this formula, so none was compared.", "The gap in r²SCAN+rVV10 is typically 20 to 30% too narrow, by our tests."], "values": {"formation_energy_eV_per_atom": -1.43, "energy_above_hull_meV_per_atom": 0, "cohesive_energy_eV_per_atom": 3.5, "band_gap_eV": 2.09, "gap_is_direct": true, "least_direct_gap_eV": 2.09, "density_g_per_cm3": 6.07, "volume_Å3_per_atom": 27.62, "magnetic_order": "none", "formation_energy_with_spin_orbit_eV_per_atom": -1.4, "band_gap_with_spin_orbit_eV": 2.08, "least_direct_gap_with_spin_orbit_eV": 2.08, "dimensions_of_bonding": 3, "is_polar": false, "nearest_neighbours_Å": {"Pb–O": 2.11, "Cs–O": 2.86}, "neighbours": {"Cs1": "3 O (1 at 2.86, 1 at 2.95 and 1 at 2.97 Å) [CsO₃, with angles of 69, 94 and 101°]", "Cs2": "5 O at 2.98 to 3.08 Å [distorted CsO₅ square pyramid]", "Cs3": "5 O at 2.91 to 3.16 Å [distorted CsO₅ square pyramid]", "Cs4": "4 O at 2.94 to 3.16 Å [CsO₄, all to one side, with angles of 68 to 160°]", "Pb1 and Pb2": "3 O at 2.11 to 2.26 Å [PbO₃ trigonal pyramid]", "O1": "2 Pb at 2.22 and 2.26 Å (96° apart) and 4 Cs at 2.94 to 3.16 Å", "O2 and O3": "1 Pb at 2.11 to 2.12 Å and 5 Cs at 2.86 to 3.16 Å", "O4": "2 Pb at 2.22 and 2.24 Å (97° apart) and 3 Cs (1 at 2.91, 1 at 2.95 and 1 at 3.04 Å)"}, "shortest_distances_of_other_pairs_Å": {"Pb–Pb": 3.33, "Cs–Cs": 3.72, "Cs–Pb": 3.76}, "lowest_mixture_of_other_formulas": [{"formula": "Cs6Pb2O5", "space_group": "P-1", "share_of_atoms": 0.65, "formation_energy_eV_per_atom": -1.406, "structure_is_by_analogy": true}, {"formula": "Cs2Pb2O3", "space_group": "I2_13", "share_of_atoms": 0.35, "formation_energy_eV_per_atom": -1.432, "structure_is_from": "the Materials Project"}], "energy_above_that_mixture_meV_per_atom": -15}, "structure": {"cell": {"a": 7.798, "b": 8.022, "c": 10.778, "alpha": 77.19, "beta": 70.15, "gamma": 60.8}, "sites": [["Cs", "2i", -0.0023, 0.2501, 0.497], ["Cs", "2i", 0.012, 0.0545, 0.1774], ["Cs", "2i", 0.4643, 0.9278, 0.8616], ["Cs", "2i", 0.4947, 0.4424, 0.8132], ["Pb", "2i", 0.0349, 0.5575, 0.1259], ["Pb", "2i", 0.4918, 0.2001, 0.5293], ["O", "2i", 0.1919, 0.3161, 0.9904], ["O", "2i", 0.2074, 0.7086, 0.0264], ["O", "2i", 0.2921, 0.9135, 0.3591], ["O", "2i", 0.3344, 0.015, 0.6222]], "relaxed_in": "r²SCAN+rVV10", "before_relaxation": {"source": "a calculated one from the Materials Project", "space_group": "P-1", "cell": {"a": 7.868, "b": 8.141, "c": 10.96, "alpha": 76.9, "beta": 70.56, "gamma": 61.17}, "sites": [["Cs", "2i", 0.0002, 0.2461, 0.4941], ["Cs", "2i", 0.0141, 0.0493, 0.1751], ["Cs", "2i", 0.4666, 0.9311, 0.8583], ["Cs", "2i", 0.4931, 0.4405, 0.8162], ["Pb", "2i", 0.0375, 0.5583, 0.1219], ["Pb", "2i", 0.4933, 0.1974, 0.528], ["O", "2i", 0.189, 0.3171, 0.9931], ["O", "2i", 0.2098, 0.7079, 0.023], ["O", "2i", 0.2928, 0.9112, 0.3605], ["O", "2i", 0.3359, 0.0141, 0.6202]]}}, "notes_on_the_results": {"notes": ["Through its 3 O, each Pb shares an edge with 1 Pb. That count leaves out Cs.", "The relaxed crystal is itself among the listed phases, one from the Materials Project, and the Materials Project or the COD lists a sample in its space group.", "No moments survive from a start with parallel spins.", "The band gap is direct, at the zone-boundary point k = (0.5, 0, 0.5). Here k is in the reciprocal axes of the conventional cell."]}, "run_times": {"relaxation_and_ground_state": ["The learned potential PET-MAD, first guess at the structure, which DFT may not use (20 atoms): 12 s on 4 vCPUs (AMD EPYC).", "r²SCAN+rVV10 single point, 2 runs (20 atoms): 12 s (18 k-points, spin-polarised) and 14 s (80 k-points) on 16 vCPUs (AMD EPYC).", "r²SCAN+rVV10 single point (20 atoms, 12 k-points): 12 s on 4 vCPUs (AMD EPYC).", "r²SCAN+rVV10 relaxation (20 atoms, 18 k-points, 5 steps): 13 s on 16 vCPUs (AMD EPYC).", "r²SCAN+rVV10 single point with band energies, 3 runs (20 atoms, 18 k-points): from 8 s (bands at 38 k-points) to 24 s (bands at 93 k-points) on 16 vCPUs (AMD EPYC), summing to 43 s.", "r²SCAN+rVV10+SOC single point with band energies (20 atoms, 12 k-points, bands at 12 k-points): 19 s on 16 vCPUs (AMD EPYC).", "Together these used 29 vCPU-minutes."]}}